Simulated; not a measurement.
{"formula": "Cs2KMn2Cl7", "space_group": "I4/mmm", "property": "relaxed structure and formation energy", "method": {"name": "r²SCAN+U+rVV10 (U = 1.7 eV on Mn)", "program": "dft", "known_error": "On oxides and halides with a U in our tests, it missed measured formation enthalpies by 0.03 eV per atom and volumes by 2% on average. Its competing phases and elements may have used any of our builds. Put on one zero, their energies agreed within 0.13 meV per atom in nine of ten, but about one magnetic run in fifty ended in another state."}, "notes": ["A learned potential took the relaxation's first steps, and DFT finished it. No distortion of lower symmetry was looked for, except any that an order of spins or orbitals brings, so the crystal may be unstable against one.", "The hull is built from a list of measured and predicted phases of these elements, in the same method. Most of those were relaxed by a learned potential and then loosely by DFT, which in a few left the potential's cell as it was.", "The energies of the metals with a U, and of O₂, F₂ and Cl₂, each have a shift that is fitted to measured formation enthalpies.", "A label such as Cl1 counts that element's sites, in the structure's order.", "The formation energy is relative to bcc Cs, bcc K, Mn's fitted energy and Cl₂'s fitted energy.", "Our list of phases has no other structure of this formula, so none was compared.", "Its gap is called direct or indirect in the zone of the magnetic cell, which is twice as large as the crystal's primitive cell and folds its bands.", "In our tests on five chlorides and bromides, the gap in r²SCAN with a U was up to 1.5 eV too narrow.", "r²SCAN+U+rVV10 can choose the wrong magnetic order, or give one to a crystal that really has none."], "values": {"formation_energy_eV_per_atom": -1.999, "energy_above_hull_meV_per_atom": 24, "band_gap_eV": 4.73, "gap_is_direct": false, "least_direct_gap_eV": 4.81, "density_g_per_cm3": 3.22, "volume_Å3_per_atom": 28.5, "magnetic_order": "antiferromagnetic", "kind_of_order_is_decided_in_this_method": true, "net_moment_μB_per_formula_unit": 0.0, "dimensions_of_bonding": 3, "is_polar": false, "nearest_neighbours_Å": {"Mn–Cl": 2.5, "Cs–Cl": 3.46, "K–Cl": 3.49}, "neighbours": {"Cs": "9 Cl (1 at 3.46, 4 at 3.52 and 4 at 3.59 Å)", "K": "12 Cl (8 at 3.49 and 4 at 3.58 Å) [KCl₁₂ cuboctahedron]", "Mn": "6 Cl (1 at 2.50, 1 at 2.53 and 4 at 2.54 Å) [MnCl₆ octahedron]", "Cl1": "2 Mn at 2.53 Å (180° apart) and 4 K at 3.58 Å", "Cl2": "1 Mn at 2.50 Å and 5 Cs (1 at 3.46 and 4 at 3.59 Å)", "Cl3": "2 Mn at 2.54 Å (174° apart), 2 K at 3.49 Å and 2 Cs at 3.52 Å"}, "lowest_mixture_of_other_formulas": [{"formula": "CsMnCl3", "space_group": "R-3m", "share_of_atoms": 0.833, "formation_energy_eV_per_atom": -1.982, "structure_is_from": "the Materials Project"}, {"formula": "KCl", "space_group": "Fm-3m", "share_of_atoms": 0.167, "formation_energy_eV_per_atom": -2.232, "structure_is_from": "the Materials Project"}], "energy_above_that_mixture_meV_per_atom": 24}, "structure": {"cell": {"a": 5.065, "c": 26.668}, "sites": [["Cs", "4e", 0, 0, 0.1814], ["K", "2a", 0, 0, 0], ["Mn", "4e", 0, 0, 0.4052], ["Cl", "2b", 0, 0, 0.5], ["Cl", "4e", 0, 0, 0.3113], ["Cl", "8g", 0, 0.5, 0.0899]], "relaxed_in": "r²SCAN+U+rVV10 (U = 1.7 eV on Mn)", "before_relaxation": {"source": "a calculated one from the Alexandria database", "space_group": "I4/mmm", "cell": {"a": 5.141, "c": 27.055}, "sites": [["Cs", "4e", 0, 0, 0.181], ["K", "2a", 0, 0, 0], ["Mn", "4e", 0, 0, 0.406], ["Cl", "2b", 0, 0, 0.5], ["Cl", "4e", 0, 0, 0.3136], ["Cl", "8g", 0, 0.5, 0.0899]]}}, "notes_on_the_results": {"notes": ["Through its 6 Cl, Mn shares corners with 5 Mn (Mn–Cl–Mn 174 to 180°). That count leaves out Cs and K.", "Occupations of the d shells' natural orbitals, out of 1 for each spin, with U = 1.7 eV on Mn: Mn, majority 1.00 × 3, 0.99 × 2 and minority 0.10, 0.09, 0.03 × 3."]}, "run_times": {"relaxation_and_ground_state": ["The learned potential PET-OMat, first guess at the structure, which DFT may not use (12 atoms): 5 s on 4 vCPUs (AMD EPYC).", "r²SCAN+U+rVV10 single point, 7 runs (spin-polarised): from 9 s (12 atoms, 25 k-points, light settings) to 19 s (24 atoms, 16 k-points, light settings) on 4 vCPUs (Intel Xeon), summing to 91 s.", "r²SCAN+U+rVV10 single point, 6 runs (spin-polarised): from 4 s (12 atoms, 128 k-points) to 34 s (24 atoms, 64 k-points) on 16 vCPUs, summing to 88 s.", "r²SCAN+U+rVV10 relaxation (12 atoms, 25 k-points, spin-polarised, 5 steps): 10 s on 16 vCPUs (Intel Xeon).", "r²SCAN+U+rVV10 single point with band energies, 2 runs (24 atoms, 64 k-points, spin-polarised): 39 s (bands at 33 k-points) and 64 s (bands at 34 k-points) on 16 vCPUs (Intel Xeon).", "Together these used 60 vCPU-minutes."]}}